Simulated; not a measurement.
{"formula": "Zr5Co2Bi2", "space_group": "Cmce", "property": "Bader charges", "method": {"name": "r²SCAN, with Bader's analysis of the density", "program": "our DFT code", "known_error": "In our tests on over 100 crystals, our DFT code's and VASP's mean charges of an element differed by 0.01 e in the median, and by about 0.3 e at most, in perchlorates, where our DFT code's match a calculation with all the electrons."}, "notes": ["Sites are numbered by element in the order of the structure's list, and are given only where an element's atoms differ by 0.05 e or more.", "A Bader charge is not an oxidation state: in a salt it's usually smaller, and in an alloy it also counts how the atoms share the space.", "Our own script averages the atoms' charges, and gives any maximum of the density on a bond between two like atoms of a non-metal or metalloid to those atoms.", "Electrons between the atoms, as in an electride, count as an atom's unless the density has a maximum there.", "The values leave out spin–orbit coupling.", "The remaining notes are on the crystal's structure and ground state.", "r²SCAN puts the magnetic metals Cr, Fe and Co too low in energy beside many of their compounds, so one that has been made can seem unstable, most of all where that element is among its competing phases."], "caution": "The crystal's structure or ground state is in some doubt; see the notes after the results.", "structure": {"cell": {"a": 14.671, "b": 7.246, "c": 7.371}, "sites": [["Zr", "4a", 0, 0, 0], ["Zr", "16g", 0.109, 0.1547, 0.3381], ["Co", "8f", 0, 0.1349, 0.6266], ["Bi", "8d", 0.2099, 0, 0]], "relaxed_in": "r²SCAN", "starting_structure": "a calculated one from the Alexandria database"}, "values": {"mean_charges_e": {"Zr": 1.32, "Co": -1.98, "Bi": -1.33}, "charges_of_unlike_sites_e": {"Zr1": 1.26, "Zr2": 1.34}, "mean_basin_volumes_Å3": {"Zr": 16.2, "Co": 21.5, "Bi": 35.9}}, "ground_state": {"method": "r²SCAN", "program": "our DFT code", "energy_above_hull_meV_per_atom": 71, "magnetic_order": "antiferromagnetic"}, "notes_on_the_results": {"notes": ["The remaining notes are on the crystal's structure and ground state.", "DFT often gives a metal weak moments that the real one lacks, so this one's may not be real."]}, "run_times": {"this_property": ["Our DFT code, r²SCAN single point with Bader charges (36 atoms, 150 k-points, spin-polarised): 8.8 min on 16 vCPUs (Intel Xeon)."]}}